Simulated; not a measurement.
{"formula": "Rb2HgS2", "space_group": "Pbcm", "property": "band gap's change with temperature", "method": {"name": "the non-adiabatic theory of Allen, Heine and Cardona, with r²SCAN's electrons and harmonic phonons from displaced atoms in a supercell", "program": "VASP 6.6.1, with our DFT code for the Born charges and the electronic permittivity; UPET 0.3.1 for the learned potentials; phonopy 4.13.0 to test the phonons; and our own scripts for the force constants, the longest polar waves and Fröhlich's estimate", "known_error": "In our tests on tetrahedral group IV, III–V and II–VI semiconductors, 12 slopes near 300 K were typically 12% off measurement, mostly too gentle, and 15 zero-point shifts 40% off (most against the values in Miglio et al., arXiv:2011.12765), mostly too large in size, but other crystals may err far more: in LiH the method missed nearly all of the gap's measured fall from 0 to 300 K."}, "notes": ["Each shift, and each change of the cell, is from the static crystal, whose atoms are at rest. A band edge's shift is positive upward in energy. The edges' wave vectors are the ground state's, and a real or warm crystal may order its valleys otherwise. Excitons, spin–orbit coupling and the phonons' anharmonicity are left out.", "The phonons were calculated in one supercell, of 80 atoms and with one wave vector for its electrons, and interpolated to a mesh of 8×10×10, with a correction for longer polar waves.", "A broadening of the levels by 20 meV leaves the polar phonons' part of the slope unsure by about 20%, and usually too steep.", "With Hg, spin–orbit coupling can change an edge and its shift.", "The vibrations are calculated without rVV10, in the cell that was relaxed with it.", "The real gap of some compounds of Hg widens with warming. If this is such a crystal, even the slope's sign may be wrong. After our tests, and with our DFT code, this method gave PbTe +0.03 meV/K in all and −0.08 at a fixed lattice, against a measured +0.3 to +0.5 (quoted in arXiv:1809.02643).", "Fröhlich's binding, αħω, is what the field of the polar phonons alone would give a carrier at its band edge, and is only for comparison. Its mass is the square of the mean of √m over directions and over the edge's bands, a polar phonon's energy from the edge.", "The remaining notes are on the crystal's structure and ground state.", "The gap in r²SCAN+rVV10 is typically 20 to 30% too narrow, by our tests."], "caution": "Some of these results are doubtful; see the notes after them.", "values": {"slope_at_300_K_meV_per_K": null, "zero_point_shift_meV": null, "shift_at_300_K_meV": null, "change_from_0_to_300_K_meV": null, "band_gap_at_300_K_in_r²SCAN+rVV10_eV": null, "by_vibrations_at_a_fixed_lattice": {"slope_at_300_K_meV_per_K": -1.44, "zero_point_shift_meV": -242, "shift_at_300_K_meV": -580}, "valence_edge_at_a_fixed_lattice": {"at": "Γ", "slope_at_300_K_meV_per_K": 0.82, "zero_point_shift_meV": 144, "shift_at_300_K_meV": 340}, "conduction_edge_at_a_fixed_lattice": {"at": "Γ", "slope_at_300_K_meV_per_K": -0.62, "zero_point_shift_meV": -98, "shift_at_300_K_meV": -240}, "frohlich_coupling": {"hole": 8.7, "electron": 3.3}, "frohlich_binding_meV": {"hole": 155, "electron": 58}, "frohlich_mass_m_e": {"hole": 4.7, "electron": 0.62}, "mean_electronic_permittivity": 3.5, "mean_static_permittivity": 7.3, "mean_polar_phonon_meV": 17, "mean_phonon_meV": 15, "rms_displacement_along_one_axis_pm": {"S": {"0 K": 6.4, "300 K": 16.2}, "Rb": {"0 K": 5.7, "300 K": 17.1}, "Hg": {"0 K": 4.5, "300 K": 16.4}}}, "structure": {"cell": {"a": 11.35, "b": 8.196, "c": 7.144}, "sites": [["Rb", "4c", 0.1036, 0.25, 0], ["Rb", "4d", 0.3876, 0.0465, 0.25], ["Hg", "4d", 0.2152, 0.6636, 0.25], ["S", "4d", 0.1122, 0.9084, 0.25], ["S", "4d", 0.3331, 0.4315, 0.25]], "relaxed_in": "r²SCAN+rVV10", "starting_structure": "a guess, made by putting other elements into another crystal's structure, and relaxing or resizing it with learned potentials"}, "ground_state": {"method": "r²SCAN+rVV10", "program": "our DFT code", "energy_above_hull_meV_per_atom": 15, "band_gap_eV": 2.46, "band_gap_with_spin_orbit_eV": 2.47, "magnetic_order": "none"}, "notes_on_the_results": {"notes": ["The thermal expansion is left out, since in the learned potential PET-OMAD, which relaxes the structure in place of DFT, some modes change so steeply with strain that the approximation fails by 300 K, as it does near a soft mode or in a very anharmonic crystal.", "Taken at face value it gives a mean linear coefficient of 168 × 10⁻⁶/K.", "Without the expansion there are no totals, and the values at a fixed lattice aren't those of a real crystal.", "Halving that mesh moves the shifts at 0 and 300 K by 32 and 5 meV, and the slope by 0.11 meV/K.", "A hole couples so strongly that it may well trap itself, which this theory leaves out.", "In VASP's runs for the vibrations, the gap between the wave vectors of the ground state's edges is 2.52 eV before any shift.", "The remaining notes are on the crystal's structure and ground state.", "The crystal lies 15 meV per atom above another structure of this formula, one from our own calculations in space group Pbam."]}, "run_times": {"this_property": ["Our DFT code, r²SCAN single point (20 atoms, 24 k-points): 13 s on 4 vCPUs (Intel Xeon).", "Our DFT code, r²SCAN DFPT permittivity and Born charges with their ground state (20 atoms, 24 k-points, further k-points of its own for the field's response): 25 s on 16 vCPUs (Intel Xeon).", "The learned potential PET-OMAD, relaxation, and quasi-harmonic phonons in supercells (20-atom unit cell): 3.2 min on 4 vCPUs (Intel Xeon)."]}}